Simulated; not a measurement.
{"formula": "HfTiMo", "space_group": "Amm2", "property": "relaxed structure and formation energy", "method": {"name": "r²SCAN", "program": "dft", "known_error": "On alloys and other crystals with few anions or none in our tests, it missed measured formation enthalpies by 0.05 eV per atom and volumes by 1.5% on average. Its competing phases and elements may have used any of our builds. Put on one zero, their energies agreed within 0.13 meV per atom in nine of ten, but about one magnetic run in fifty ended in another state."}, "notes": ["A learned potential took the relaxation's first steps, and DFT finished it. No distortion of lower symmetry was looked for, except any that an order of spins or orbitals brings, so the crystal may be unstable against one.", "The values with spin–orbit coupling rest on a further run, with no atom moved and the spins started along c. All the others leave it out.", "The hull is built from a list of measured and predicted phases of these elements, in the same method. Most of those were relaxed by a learned potential and then loosely by DFT, which in a few left the potential's cell as it was.", "In our tests the cohesive energies of 22 transition metals missed by 0.4 eV per atom on average, and a compound carries its elements' errors in proportion.", "The states at the Fermi level are averaged over about 0.1 eV.", "A label such as Hf1 counts that element's sites, in the structure's order.", "The formation energy is relative to hcp Hf, ω-Ti (lower in r²SCAN than its usual form) and bcc Mo.", "Our list of phases has no other structure of this formula, so none was compared."], "caution": "Some of these results are doubtful; see the notes after them.", "values": {"formation_energy_eV_per_atom": -0.041, "energy_above_hull_meV_per_atom": 51, "cohesive_energy_eV_per_atom": 5.6, "band_gap_eV": 0.0, "states_at_fermi_level_per_eV_per_atom": 1.2, "unenhanced_sommerfeld_coefficient_mJ_per_K2_per_mol_of_atoms": 2.83, "density_g_per_cm3": 9.8, "volume_Å3_per_atom": 18.2, "magnetic_order": "antiferromagnetic", "kind_of_order_is_decided_in_this_method": false, "net_moment_μB_per_formula_unit": 0.0, "formation_energy_with_spin_orbit_eV_per_atom": -0.044, "band_gap_with_spin_orbit_eV": 0.0, "states_at_fermi_level_with_spin_orbit_per_eV_per_atom": 1.19, "dimensions_of_bonding": 3, "is_polar": true, "nearest_neighbours_Å": {"Ti–Mo": 2.57, "Mo–Mo": 2.6, "Hf–Ti": 3.06}, "neighbours": {"Hf1": "7 Ti (1 at 3.08, 2 at 3.12 and 4 at 3.17 Å), 5 Mo (3 at 3.10 and 2 at 3.22 Å) and 4 Hf (1 at 3.22, 2 at 3.28 and 1 at 3.50 Å)", "Hf2": "5 Ti (1 at 3.06, 2 at 3.17 and 2 at 3.22 Å), 7 Mo at 3.08 to 3.21 Å and 4 Hf (2 at 3.22 and 2 at 3.28 Å)", "Ti1": "4 Mo (1 at 2.69, 1 at 2.72 and 2 at 2.74 Å), 2 Ti at 2.73 Å and 6 Hf at 3.06 to 3.17 Å [icosahedron]", "Ti2": "2 Mo at 2.57 and 2.71 Å, 4 Ti (1 at 2.63, 2 at 2.73 and 1 at 2.77 Å) and 6 Hf (4 at 3.17 and 2 at 3.22 Å) [icosahedron]", "Mo1": "6 Ti (2 at 2.57, 2 at 2.69 and 2 at 2.71 Å) and 6 Hf (2 at 3.21 and 4 at 3.22 Å) [icosahedron]", "Mo2": "4 Mo (2 at 2.60 and 2 at 2.68 Å), 2 Ti at 2.72 Å and 6 Hf (2 at 3.10 and 4 at 3.14 Å) [icosahedron]", "Mo3": "4 Mo at 2.60 to 2.76 Å, 2 Ti at 2.74 Å and 6 Hf (2 at 3.08 and 4 at 3.10 Å) [icosahedron]"}, "lowest_mixture_of_other_formulas": [{"formula": "HfMo2", "space_group": "Fd-3m", "share_of_atoms": 0.5, "formation_energy_eV_per_atom": -0.166, "structure_is_from": "the Materials Project"}, {"formula": "HfTi2", "space_group": "P6/mmm", "share_of_atoms": 0.5, "formation_energy_eV_per_atom": -0.017, "structure_is_from": "OQMD"}], "energy_above_that_mixture_meV_per_atom": 51}, "structure": {"cell": {"a": 8.917, "b": 5.403, "c": 9.066}, "sites": [["Hf", "4c", 0.1961, 0, 0], ["Hf", "4c", 0.3197, 0, 0.3339], ["Ti", "4c", 0.2483, 0, 0.6642], ["Ti", "4d", 0, 0.2432, 0.2524], ["Mo", "2a", 0, 0, 0.4958], ["Mo", "2b", 0.5, 0, 0.8339], ["Mo", "4e", 0.5, 0.2445, 0.0809]], "relaxed_in": "r²SCAN", "before_relaxation": {"source": "a calculated one from the Alexandria database", "space_group": "Amm2", "cell": {"a": 8.888, "b": 5.432, "c": 9.076}, "sites": [["Hf", "4c", 0.1951, 0, 0], ["Hf", "4c", 0.3195, 0, 0.3349], ["Ti", "4c", 0.2488, 0, 0.6645], ["Ti", "4d", 0, 0.2422, 0.2538], ["Mo", "2a", 0, 0, 0.4991], ["Mo", "2b", 0.5, 0, 0.8342], ["Mo", "4e", 0.5, 0.244, 0.0815]]}}, "notes_on_the_results": {"notes": ["The magnetic order is undecided, since the lowest states are too close to rank with confidence. DFT often gives a metal weak moments that the real one lacks, so this one's may not be real."]}, "run_times": {"relaxation_and_ground_state": ["The learned potential PET-MAD, first guess at the structure, which DFT may not use (12 atoms): 9 s on 4 vCPUs (AMD EPYC).", "r²SCAN single point, 2 runs (12 atoms): 17 s (216 k-points, light settings) and 29 s (48 k-points, spin-polarised) on 4 vCPUs (AMD EPYC).", "r²SCAN single point, 28 runs (spin-polarised): from 19 s to 1.9 min (both of those: 12 atoms, 216 k-points, light settings) on 16 vCPUs, summing to 23 min.", "r²SCAN relaxation, 2 runs (spin-polarised): 85 s (12 atoms, 180 k-points, 7 steps) and 2.5 min (24 atoms, 192 k-points, 5 steps) on 16 vCPUs (AMD EPYC).", "r²SCAN single point, 9 runs (spin-polarised, light settings): from 76 s (12 atoms, 216 k-points) to 4.5 min (24 atoms, 108 k-points) on 16 vCPUs (AMD EPYC), summing to 29 min.", "r²SCAN single point with band energies (24 atoms, 192 k-points, bands at 120 k-points, spin-polarised): 3.5 min on 16 vCPUs (AMD EPYC).", "r²SCAN single point with density of states (24 atoms, 54 k-points, 432-point k-mesh for the density of states, spin-polarised): 68 s on 16 vCPUs (AMD EPYC).", "r²SCAN+SOC single point with density of states (24 atoms, 54 k-points, 432-point k-mesh for the density of states): 5.2 min on 16 vCPUs (AMD EPYC).", "Together these used 17 vCPU-hours."]}}